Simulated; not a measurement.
{"formula": "TaV3Se8", "space_group": "P-6m2", "property": "electric field gradients and quadrupole couplings", "method": {"name": "r²SCAN+rVV10", "program": "dft", "known_error": "In our tests on 74 crystals, none a known magnet or with a U, 83 quadrupole couplings lay typically 10% from the measured ones, but small ones can be far off, and in four salts with nearly degenerate d orbitals Fe's Mössbauer splittings were mostly 1.6 to 3 times too large."}, "notes": ["The gradients are for atoms at rest. Vzz is the tensor's principal value of largest size. A coupling is the size of eQVzz/h, for the isotope's tabulated quadrupole moment Q (Stone, IAEA, INDC(NDS)-0833, 2021). A site's number counts its element's sites in the structure's order.", "Spin–orbit coupling is left out, which can move the gradients at and beside Ta. In our tests it moved some heavy elements' by next to nothing, and Bi's in Bi₂Se₃ by over half.", "The gradients are those of the magnetic state, whose order, uneven filling of the orbitals or slight distortion can give a site a gradient or an asymmetry that the structure's symmetry forbids. Where it makes a site's atoms differ, the largest is given. An NQR line leaves out the hyperfine field of that order, which would split it.", "The remaining notes are on the crystal's structure and ground state.", "Without a U, r²SCAN+rVV10 can turn an insulating sulfide or selenide with moments into a metal, as r²SCAN did GaV₄S₈ in our tests, though most such metals had no gap in HSE06 either.", "r²SCAN+rVV10 can give a metal moments that are too large, or that the real one lacks, and can choose the wrong order."], "caution": "Some of these results are doubtful; see the notes after them.", "values": {"sites": {"Ta": {"Vzz_1e21_V_per_m2": -17.1, "asymmetry": 0.0, "isotope": "181Ta", "quadrupole_coupling_size_MHz": 1313, "highest_NQR_line_MHz": 281}, "V1": {"Vzz_1e21_V_per_m2": -5.75, "asymmetry": 0.0, "Vzz_axis": "along c", "isotope": "51V", "quadrupole_coupling_size_MHz": 7.23, "highest_NQR_line_MHz": 1.55}, "V2": {"Vzz_1e21_V_per_m2": -5.71, "asymmetry": 0.0, "Vzz_axis": "along c", "isotope": "51V", "quadrupole_coupling_size_MHz": 7.18, "highest_NQR_line_MHz": 1.54}, "Se1": {"Vzz_1e21_V_per_m2": -9.53, "asymmetry": 0.0}, "Se2": {"Vzz_1e21_V_per_m2": -4.44, "asymmetry": 0.0}, "Se3": {"Vzz_1e21_V_per_m2": -9.4, "asymmetry": 0.0}, "Se4": {"Vzz_1e21_V_per_m2": -9.36, "asymmetry": 0.0}}}, "structure": {"cell": {"a": 3.374, "c": 25.527}, "sites": [["Ta", "1a", 0, 0, 0], ["V", "1d", "1/3", "2/3", 0.5], ["V", "2h", "1/3", "2/3", 0.2522], ["Se", "2g", 0, 0, 0.4384], ["Se", "2h", "1/3", "2/3", 0.0663], ["Se", "2i", "2/3", "1/3", 0.1905], ["Se", "2i", "2/3", "1/3", 0.3136]], "relaxed_in": "r²SCAN+rVV10", "starting_structure": "a calculated one, made by putting other elements into a structure from the Materials Project or the Crystallography Open Database and relaxing it with the learned potential PET-OMat"}, "ground_state": {"method": "r²SCAN+rVV10", "program": "dft", "energy_above_hull_meV_per_atom": 29, "magnetic_order": "ferrimagnetic", "kind_of_order_is_decided_in_this_method": false}, "notes_on_the_results": {"notes": ["By Löwdin's projections, V1's d orbitals hold 3.80 electrons, and dxy + dx²−y² − (dxz + dyz)/2 − dz² is −0.15, with z along the axis of Vzz; V2's d orbitals hold 3.80 electrons, and dxy + dx²−y² − (dxz + dyz)/2 − dz² is −0.15, with z along the axis of Vzz. These counts move charge from anions to cations, so they compare only between sites with like neighbours, and to about 0.03 electron. A positive imbalance makes Vzz more positive, but uneven p orbitals, which aren't counted, often outweigh it.", "At Ta, Se1, Se2, Se3 and Se4, a coarser mesh of k-points may change the gradient by up to a quarter, or by 0.04 × 10²¹ V/m² where it is small.", "The remaining notes are on the crystal's structure and ground state.", "Another structure of this formula, one from Alexandria in space group R-3m, lies 12 meV per atom below the crystal.", "The magnetic order is undecided, since the lowest states are too close to rank with confidence."]}, "run_times": {"this_property": ["r²SCAN+rVV10 single point with electric field gradients, 2 runs (12 atoms, spin-polarised): 64 s (450 k-points) and 85 s (1,083 k-points) on 16 vCPUs (AMD EPYC).", "r²SCAN+rVV10 single point (12 atoms, 450 k-points, spin-polarised): 52 s on 16 vCPUs (AMD EPYC).", "Together these used 54 vCPU-minutes."]}}